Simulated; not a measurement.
{"material": "amorphous Ti₆₇La₃₃ oxide", "family": "optical oxide films and glasses", "design": {"base": "Ti", "second": "La", "second_percent": 33, "third": null, "third_percent": 0, "fourth": null, "fourth_percent": 0}, "nominal_atomic_percent": {"La": 11.64, "O": 64.73, "Ti": 23.63}, "method": "The learned potential PET-MAD-S 1.6 cooled 6 melts of about 102 atoms (starting temperature 3200 to 3800 K) at 70 to 84 K/ps, with its pressure corrected to DFT's, to 45% of their starting temperature, and then to 300 K in a few ps. r²SCAN+rVV10 then relaxed each glass's atoms and volume at 0 K. Springs kept the hot anions from pairing. So fast a quench leaves more disorder than a real glass has, and the composition may really crystallise or unmix. VASP then calculated the cells in r²SCAN+rVV10 at one k-point, without spin. A cell counts as relaxed if no force is over 0.15 eV/Å. A learned potential proposes how the ions follow a strain or a field, and directions in which it slides are pinned. That can leave one cell's modulus a fifth too high. The moduli are Voigt's averages, an upper bound. Neighbours are counted within 1.32 times the cation's usual distance to its three nearest anions, and their means are over the cations. The mean bond length averages each kind of bond's median. The formation energy is from the elements' crystals and molecules, whose runs had their own cutoff and k-meshes, with no correction. The electrons' responses are plain r²SCAN's. The spectrum is of independent electrons on a finer mesh, with the empty bands raised by HSE06's shift. Tauc's line is fitted where α is 30,000 to 200,000 per cm, and no gap is given where it ends well below the cells' lowest transitions. The index is at 633 nm, from ε∞ in a finite field, with that spectrum's dispersion.", "check_against_measurements": {"summary": "Against measurements on dense films and bulk glasses of oxides and oxynitrides, this method's mean error, and its root-mean-square error in a change, were: density 1% low and 5% (45 cases); Young's modulus 18% low and 21% (29 cases); index 1% high and 3% (34 cases); dielectric constant κ 3% low and 37% (76 cases); Tauc gap 13% low and 23% (31 cases, and 1 with no value). Over amorphous materials of all sorts, they were 1% high and 2% for 50 bond lengths, and 1% high and 13% for 53 coordination numbers. No formation energy or thermal conductivity was compared.", "properties": {"density": {"bar": "met", "least_change_taken_as_resolved": "12%"}, "Young's modulus": {"bar": "missed, with an error in a change of 21% (23% among films), against a bar of 11% and 64% for predicting no change", "least_change_taken_as_resolved": "26%"}, "refractive index": {"bar": "missed, with an error in a change of 4.1% among films, against a bar of 3.5% and 19% for predicting no change", "least_change_taken_as_resolved": "7%"}, "dielectric constant κ": {"bar": "missed, with an error in a change of 37% (45% among films), against a bar of 15% and 90% for predicting no change", "least_change_taken_as_resolved": "57%"}, "Tauc gap": {"bar": "missed, with an error in a change of 23%, against a bar of 9% and 39% for predicting no change", "least_change_taken_as_resolved": "26%"}, "mean bond length": {"bar": "missed, with an error in a change of 2.7% among films, against a bar of 2% and 22% for predicting no change", "least_change_taken_as_resolved": "4%"}, "mean coordination number": {"bar": "missed, with an error in a change of 13% (15% among films), against a bar of 10% and 69% for predicting no change", "least_change_taken_as_resolved": "17%"}}}, "known_limit": "In the comparison with measurements, five of nine films with much La or Zr had a calculated κ of 1.6 to 1.8 times the measured one, though two of LaLuO₃ had a third too little. So a rise in κ that comes from adding either may not be real.", "density_g_per_cm3": {"mean": 4.956, "standard_error": 0.041, "cells": 6}, "youngs_modulus_gpa": {"mean": 106.205, "standard_error": 3.827, "cells": 6}, "refractive_index": {"mean": 2.261, "standard_error": 0.012, "cells": 4}, "static_dielectric_constant": {"mean": 28.275, "standard_error": 0.563, "cells": 4}, "tauc_gap_ev": {"mean": 4.293, "standard_error": 0.015, "cells": 4}, "mean_coordination": {"mean": 6.468, "standard_error": 0.056, "cells": 6}, "mean_bond_length_angstrom": {"mean": 2.193, "standard_error": 0.008, "cells": 6}, "formation_energy_ev_per_atom": {"mean": -3.522, "standard_error": 0.003, "cells": 6}, "reuss_lower_bound_on_youngs_modulus_gpa": 99.618, "neighbours": {"La": {"O": {"number": 8.278, "median_distance_angstrom": 2.544}}, "O": {"La": {"number": 1.505, "median_distance_angstrom": 2.544}, "Ti": {"number": 2.023, "median_distance_angstrom": 1.932}}, "Ti": {"O": {"number": 5.562, "median_distance_angstrom": 1.932}}}, "spectrum": {"note": "Near and below the gap it includes the defect states that so fast a quench leaves.", "photon_energy_ev": [3.3, 3.8, 4.3, 4.8, 5.3, 5.8, 6.3, 6.8, 7.3], "epsilon_2": [0.0, 0.0, 0.054, 0.936, 3.283, 5.187, 5.656, 5.528, 5.418]}, "notes_on_the_results": {"remarks": ["HSE06's highest filled and lowest empty levels at Γ, which may be a defect's, lie 4.11, 4.37, 3.97, 4.37 eV apart in the cells. It puts the six levels on each side of the gap 1.19 eV further apart, on average, than r²SCAN does.", "Tauc's line is fitted to the cells' mean r²SCAN spectrum of independent electrons, raised by that much, where α is 30,000 to 200,000 cm⁻¹. α first reaches 10,000 cm⁻¹ at 4.45 eV and 100,000 cm⁻¹ at 4.90 eV.", "The cells' own indices are 2.286, 2.262, 2.269, 2.227, and those cells' mean density is 4.971 g/cm³."]}, "run_times": ["melt and quench on the learned potential PET-MAD-S 1.6 (with VASP's single points, to correct its pressure), 6 runs (102 atoms): 7,509 to 12,259 s each on 4 vCPUs (AMD EPYC).", "r²SCAN+rVV10 relaxation in VASP, 6 runs (102 atoms): 505 to 2,739 s each on 16 vCPUs (AMD EPYC).", "r²SCAN response to a field in VASP, 4 runs (102 atoms): 2,411 to 4,303 s each on 16 vCPUs (AMD EPYC).", "r²SCAN+rVV10 force constants in VASP, 4 runs (102 atoms): 1,330 to 2,180 s each on 16 vCPUs (AMD EPYC).", "r²SCAN+rVV10 elastic constants in VASP, 6 runs (102 atoms): 1,744 to 3,005 s each on 16 vCPUs (AMD EPYC, Intel Xeon).", "HSE06 levels in VASP, 4 runs (102 atoms): 361 to 640 s each on 16 vCPUs (AMD EPYC).", "r²SCAN optical spectrum in VASP, 4 runs (102 atoms): 804 to 2,022 s each on 16 vCPUs (AMD EPYC, Intel Xeon)."]}